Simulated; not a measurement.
{"formula": "Ag5Zn6Al", "space_group": "C2/m", "property": "electric field gradients and quadrupole couplings", "method": {"name": "r²SCAN", "program": "dft", "known_error": "In our tests on 74 crystals, 83 quadrupole couplings of various elements lay typically 10% from the measured ones, and within 25% four times in five, though small ones can be far off."}, "caution": "Some of these results are doubtful; see the notes after them.", "values": {"sites": null}, "structure": {"cell": {"a": 9.125, "b": 8.486, "c": 4.895, "beta": 100.45}, "sites": [["Ag", "2a", 0, 0, 0], ["Ag", "4g", 0, 0.338, 0], ["Ag", "4h", 0, 0.1728, 0.5], ["Zn", "4i", 0.2471, 0, 0.7347], ["Zn", "8j", 0.2501, 0.3355, 0.7549], ["Al", "2d", 0, 0.5, 0.5]], "relaxed_in": "r²SCAN", "starting_structure": "a calculated one from the Alexandria database"}, "ground_state": {"method": "r²SCAN", "program": "dft", "energy_above_hull_meV_per_atom": 42, "magnetic_order": "none"}, "notes_on_the_results": {"notes": ["The gradients are for atoms at rest. Vzz is the tensor's principal value of largest size, in 10²¹ V/m², and η its asymmetry. C_Q is the size of eQVzz/h, for ²⁷Al, which has spin 5/2 and Q = +146.6 mb (Stone, IAEA, INDC(NDS)-0833, 2021). A site's number counts its element's sites in the structure's order. None is given as a value, since a gradient at Al didn't settle.", "The gradient at Al didn't settle, since its Vzz of about +0.22 changes by 0.09 on a coarser mesh of k-points.", "Vzz at other sites: Ag1 +1.82, Ag2 +1.73 (with η = 0.99, so of unsure sign), Ag3 −1.75, Zn1 −1.93, Zn2 −2.04.", "At another element's site that isn't called unsure, a coarser mesh of k-points may change the gradient by up to a quarter, or by 0.04 × 10²¹ V/m² where it is small."]}, "run_times": {"this_property": ["r²SCAN single point with electric field gradients, 2 runs (12 atoms): 18 s (512 k-points) and 30 s (1,100 k-points) on 16 vCPUs (AMD EPYC)."]}}